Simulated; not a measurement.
{"formula": "Ce2NpN4", "space_group": "Pbam", "property": "relaxed structure and formation energy", "method": {"name": "r²SCAN", "program": "dft", "known_error": "On compounds of Pa to Cm in our tests, with or without rVV10, it missed over 50 measured formation enthalpies by 0.07 to 0.08 eV per atom and 147 volumes by 2.2% on average."}, "notes": ["A learned potential took the relaxation's first steps, and DFT finished it. No distortion of lower symmetry was looked for, except any that an order of spins or orbitals brings, so the crystal may be unstable against one.", "The values with spin–orbit coupling rest on a further run, with no atom moved and the spins started along c. All the others leave it out. With Pa to Cm we haven't tested the coupling's effect on the formation energy against measurement, and it can differ much between functionals and between programs.", "The hull is built from a list of measured and predicted phases of these elements, in the same method. Most of those were relaxed by a learned potential and then loosely by DFT, which in a few left the potential's cell as it was.", "In our tests the cohesive energies of Th to Cm missed by up to 1 eV per atom.", "The states at the Fermi level are averaged over about 0.1 eV.", "A label such as N1 counts that element's sites, in the structure's order.", "The formation energy is relative to fcc Ce, α-Np and N₂ molecules.", "Our list of phases has no other structure of this formula, so none was compared.", "r²SCAN leaves the 4f electron of trivalent Ce at the Fermi level, which can make an insulator a metal. A partly filled 4f shell has several states in r²SCAN, and a calculation can end in one that is up to 0.1 eV per atom above the lowest.", "A partly filled 5f shell has several states in r²SCAN, and a calculation can end in one that is up to 0.1 eV per atom above the lowest, with another gap and another ranking of the magnetic orders. In our tests, r²SCAN's volumes for metals with moments on uranium, plutonium or americium ran from 6% too small to 15% too large.", "The moments on neptunium are the spins alone, without the orbital moment, which opposes the spin and is usually as large or larger. The real moments on neptunium, and their order, may be quite different, and in many such metals they vanish.", "Neptunium has no stable isotope, so this crystal is radioactive.", "DFT can miss strong correlation in the 5f bands of neptunium, so the real states at the Fermi level may be quite different.", "r²SCAN can give a metal moments that are too large, or that the real one lacks, and can choose the wrong order.", "The moment on Ce is the spin alone, without the orbital moment, which opposes the spin and is usually larger."], "structure": {"cell": {"a": 5.93, "b": 10.122, "c": 3.569}, "sites": [["Ce", "4g", 0.0595, 0.3258, 0], ["Np", "2b", 0, 0, 0.5], ["N", "4g", 0.2386, 0.0408, 0], ["N", "4h", 0.1445, 0.8128, 0.5]], "relaxed_in": "r²SCAN", "before_relaxation": {"source": "a calculated one from the Alexandria database", "space_group": "Pbam", "cell": {"a": 5.916, "b": 10.075, "c": 3.558}, "sites": [["Ce", "4g", 0.0577, 0.3258, 0], ["Np", "2b", 0, 0, 0.5], ["N", "4g", 0.2376, 0.0395, 0], ["N", "4h", 0.1454, 0.8097, 0.5]]}}, "values": {"formation_energy_eV_per_atom": -1.629, "energy_above_hull_meV_per_atom": 0, "cohesive_energy_eV_per_atom": 6.12, "band_gap_eV": 0.0, "states_at_fermi_level_per_eV_per_atom": 0.47, "unenhanced_sommerfeld_coefficient_mJ_per_K2_per_mol_of_atoms": 1.12, "density_g_per_cm3": 8.89, "volume_Å3_per_atom": 15.3, "magnetic_order": "ferromagnetic", "kind_of_order_is_decided_in_this_method": true, "net_moment_μB_per_formula_unit": 3.0, "formation_energy_with_spin_orbit_eV_per_atom": -1.658, "band_gap_with_spin_orbit_eV": 0.0, "states_at_fermi_level_with_spin_orbit_per_eV_per_atom": 0.5, "dimensions_of_bonding": 3, "is_polar": false, "nearest_neighbours_Å": {"Np–N": 2.08, "Ce–N": 2.33}, "neighbours": {"Ce": "7 N (6 at 2.33 to 2.57 and 1 at 3.07 Å), 5 Ce (2 at 3.34, 2 at 3.57 and 1 at 3.60 Å) and 4 Np (2 at 3.62 and 2 at 3.77 Å)", "Np": "6 N (2 at 2.08 and 4 at 2.31 Å), 2 Np at 3.57 Å and 8 Ce (4 at 3.62 and 4 at 3.77 Å) [NpN₆ octahedron, uneven bonds, angles 79 to 101°]", "N1": "2 Np at 2.31 Å and 3 Ce (1 at 2.33, 1 at 2.48 and 1 at 3.07 Å)", "N2": "1 Np at 2.08 Å and 4 Ce (2 at 2.51 and 2 at 2.57 Å)"}, "lowest_mixture_of_other_formulas": [{"formula": "Ce3NpN6", "space_group": "R-3", "share_of_atoms": 0.476, "formation_energy_eV_per_atom": -1.542, "structure_is_from": "Alexandria"}, {"formula": "CeN", "space_group": "Fm-3m", "share_of_atoms": 0.286, "formation_energy_eV_per_atom": -1.7, "structure_is_from": "the Materials Project"}, {"formula": "Np2N3", "space_group": "Ia-3", "share_of_atoms": 0.238, "formation_energy_eV_per_atom": -1.549, "structure_is_from": "the Materials Project"}], "energy_above_that_mixture_meV_per_atom": -40}, "notes_on_the_results": {"notes": ["Through its 7 N, Ce shares faces with 2 Ce, edges with 3 Ce and 4 Np, and corners with 6 Ce and 2 Np. Through its 6 N, Np shares edges with 8 Ce and 2 Np, and corners with 4 Ce.", "The relaxed crystal is itself among the listed phases, one from Alexandria."]}, "run_times": {"relaxation_and_ground_state": ["The learned potential PET-OMat, first guess at the structure, which DFT may not use (14 atoms): 8 s on 4 vCPUs (AMD EPYC).", "r²SCAN single point, 2 runs (14 atoms): 65 s (210 k-points, light settings) and 68 s (48 k-points, spin-polarised) on 4 vCPUs (Intel Xeon).", "r²SCAN single point, 42 runs (spin-polarised): from 21 s (14 atoms, 210 k-points, light settings) to 28 min (28 atoms, 120 k-points, light settings) on 16 vCPUs, summing to 3.7 h.", "r²SCAN single point (28 atoms, 135 k-points, spin-polarised, light settings): 11 min on 32 vCPUs (Intel Xeon).", "r²SCAN relaxation, 3 runs (spin-polarised): from 2.4 min (14 atoms, 180 k-points, 9 steps) to 31 min (28 atoms, 210 k-points, 7 steps) on 16 vCPUs, summing to 38 min.", "r²SCAN single point with band energies, 2 runs (14 atoms, 420 k-points, spin-polarised): 44 s (bands at 28 k-points) and 2.4 min (bands at 210 k-points) on 16 vCPUs.", "r²SCAN single point with density of states (14 atoms, 120 k-points, 960-point k-mesh for the density of states, spin-polarised): 79 s on 16 vCPUs (Intel Xeon).", "r²SCAN+SOC single point with density of states (14 atoms, 120 k-points, 960-point k-mesh for the density of states): 11 min on 16 vCPUs (Intel Xeon).", "Together these used 80 vCPU-hours."]}}